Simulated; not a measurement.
{"formula": "SrEuZrTiO6", "space_group": "F-43m", "property": "orbital make-up of the electronic states", "method": {"name": "r²SCAN, with Löwdin's projections of the states", "program": "our DFT code", "known_error": "In our tests on 61 crystals, our DFT code and VASP agreed within 0.05 eV on a centre and 1 point on a share nine times in ten, but another choice of orbitals often changes a share by 10 to 60% of itself, and typically moves a centre by 0.1 eV, or by 0.3 for an early metal's d and 0.7 for a metal's p."}, "notes": ["Our DFT code projects the states on free atoms' orbitals, made orthogonal by Löwdin's method, and our own script averages over energy, so counts and shares are approximate.", "A shell's centre is the mean energy of the middle 80% of its filled states, over all its element's atoms, and its marks are the means around their 10% and 90% points. Its count includes its share of the bonds, so a formally empty shell has one too.", "What a shell has below the lowest energy that is counted, as in the 2s bands of N, O and F, is left out, so its count can be short.", "Energies are from the Fermi level, and states are counted down to −12 eV. A shell may have gaps between its marks, so its centre is a mean and needn't be a level. Weight in a distant band can pull a mark far out, and the centre too.", "Densities of states are of both spins, and are converged to about 5%, except beside narrow peaks and in dips. Those at the Fermi level are averaged over about 0.1 eV, so beside a steep edge they take in its tail.", "Most metals' empty p shells aren't projected on, so their neighbours' counts and shares take in part of that weight.", "The empty d shell of Sr is projected on for the shares, and not for the counts.", "The d shells of Sr and Eu are wide enough to take in part of the neighbours' states, so their weight in the filled states and at the Fermi level can be too high.", "These states are calculated without spin–orbit coupling, which would split Eu 4f.", "The remaining notes are on the crystal's structure and ground state.", "r²SCAN can make the volume of a compound of divalent Eu 5% too small.", "r²SCAN can choose the wrong magnetic order in a metal."], "caution": "Some of these results are doubtful; see the notes after them.", "values": {"filled_shells": {"Eu 5d": {"electrons_per_atom": 0.8, "centre_eV": -5.33, "lower_mark_eV": -6.7, "upper_mark_eV": -3.8}, "Eu 4f": {"electrons_per_atom": 6.9, "centre_eV": -0.16, "lower_mark_eV": -0.2, "upper_mark_eV": -0.1}, "Zr 4d": {"electrons_per_atom": 1.8, "centre_eV": -6.11, "lower_mark_eV": -7.0, "upper_mark_eV": -4.4}, "Ti 3d": {"electrons_per_atom": 2.0, "centre_eV": -6.09, "lower_mark_eV": -7.0, "upper_mark_eV": -4.1}, "O 2p": {"electrons_per_atom": 5.0, "centre_eV": -5.02, "lower_mark_eV": -6.7, "upper_mark_eV": -3.5}}, "states_at_the_fermi_level_per_eV_per_atom": 0.075, "mean_states_per_eV_per_atom_in_ranges_from_the_fermi_level": {"−1.5 to 0 eV": 0.47, "−0.3 to 0 eV": 2.33, "0 to 0.3 eV": 0.06, "0 to 1.5 eV": 0.39}, "shares_at_the_fermi_level_percent": {"Eu 4f": 95, "Ti 3d": 2, "O 2p": 1, "Zr 4d": 1}, "states_at_the_fermi_level_per_eV_per_atom_of_its_element": {"Sr 4d": 0.001, "Eu 5d": 0.002, "Eu 4f": 0.72, "Zr 4d": 0.007, "Ti 3d": 0.015, "O 2p": 0.002}}, "structure": {"cell": {"a": 8.042}, "sites": [["Sr", "4a", 0, 0, 0], ["Eu", "4b", 0.5, 0.5, 0.5], ["Zr", "4c", 0.25, 0.25, 0.25], ["Ti", "4d", 0.75, 0.75, 0.75], ["O", "24g", 0.5072, 0.25, 0.25]], "relaxed_in": "r²SCAN", "starting_structure": "a calculated one from the Materials Project"}, "ground_state": {"method": "r²SCAN", "program": "our DFT code", "energy_above_hull_meV_per_atom": 51, "magnetic_order": "ferromagnetic", "kind_of_order_is_decided_in_this_method": false}, "notes_on_the_results": {"notes": ["Averaged over about 0.1 eV, the curve that gives the ranges' means has 0.426 at its own Fermi level, so the figures at the Fermi level depend much on how the states are smeared and sampled.", "Within 1.5 eV of the Fermi level the density of states, per eV and atom and averaged over about 0.1 eV, is highest (3.56) at −0.15 eV. It stays above half of that from −0.28 to −0.08 eV. Unaveraged, it is under 0.002, as in a gap or a very light band, from about −2.98 to −0.28 eV.", "The remaining notes are on the crystal's structure and ground state.", "The magnetic order is undecided, since the lowest states are too close to rank with confidence.", "r²SCAN puts europium's filled 4f states too high, which often closes a gap, and then makes its magnetic order unreliable. In that functional the crystal's electrons nearly fill whole bands, so the real one may well be a semiconductor."]}, "run_times": {"this_property": ["Our DFT code, r²SCAN single point with density of states, 2 runs (10 atoms, 8×8×8 k-mesh, 14×14×14 k-mesh for the density of states, spin-polarised): 35 to 49 s each on 16 vCPUs (Intel Xeon).", "Of these, the runs added for the analysis of the shells (methods run: r²SCAN) used 13 vCPU-minutes.", "Of these, the runs added for the analysis of the Fermi level (methods run: r²SCAN) used 9.3 vCPU-minutes.", "A calculation may also rest on runs that weren't added for it."]}}